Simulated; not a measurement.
{"formula": "SrSn2Cl6·5H2O", "space_group": "C2/c", "property": "point defect", "of": {"defect": "In on Sn's site"}, "method": {"name": "DD-RSH-CAM supercell at one k-point, with the atoms held where r²SCAN+rVV10 left them after a search in PBEsol, and corrected for its size", "program": "VASP 6.6.1, with our DFT code for the band gap and the permittivities, and pydefect 0.10.1 for the correction", "known_error": "Seventeen donors' levels were 0.19 eV from measured ones on average, but the six deeper than 0.1 eV were 0.4 off and the worst 1.7."}, "notes": ["Charges from +1 to −1 were calculated, in a supercell of 96 atoms whose images lie 10.6 Å apart. There, at one mean-value k-point, away from Γ, VASP relaxed ten defect structures with PBEsol, and then, with r²SCAN+rVV10, the best at each charge that the defect held. A relaxation stops, often at its first step in the second functional, once it is predicted to gain under 4 meV more in the first or 8 meV in the second, and that gain is counted. One that runs out of steps may have up to 50 meV left. The size correction (after Kumagai and Oba) uses a static permittivity of 9.8 to 15.2 by axis.", "Only the nearest neighbours are listed, so longer bonds may be left out.", "In our tests on nine oxides of Zn, Cd or main-group metals, DD-RSH-CAM's gap was always wider than the measured one, by 0.7 eV on average. So this gap may be too wide, and levels may lie nearer one edge or both than is given.", "The remaining notes are on the crystal's structure and ground state.", "The gap in r²SCAN+rVV10 is typically 20 to 30% too narrow, by our tests."], "values": {"host_band_gap_eV": 6.15, "stable_charges": [1, -1], "transition_levels": [{"charges": "+1/-1", "above_valence_band_eV": 3.1, "below_conduction_band_eV": 3.05}]}, "structure": {"cell": {"a": 14.737, "b": 11.898, "c": 8.95, "beta": 115.77}, "sites": [["Sr", "4e", 0, 0.0076, 0.25], ["Sn", "8f", 0.1331, 0.3954, 0.9806], ["O", "4e", 0, 0.218, 0.25], ["O", "8f", 0.0757, 0.0911, 0.5627], ["O", "8f", 0.1822, 0.0737, 0.3152], ["H", "8f", 0.0573, 0.2673, 0.2741], ["H", "8f", 0.0567, 0.1702, 0.5439], ["H", "8f", 0.1489, 0.0936, 0.6241], ["H", "8f", 0.1861, 0.117, 0.2259], ["H", "8f", 0.2226, 0.1152, 0.4157], ["Cl", "8f", 0.0576, 0.3668, 0.5935], ["Cl", "8f", 0.1416, 0.1739, 0.9634], ["Cl", "8f", 0.1909, 0.3592, 0.3004]], "relaxed_in": "r²SCAN+rVV10", "starting_structure": "a calculated one from the Materials Project"}, "ground_state": {"method": "r²SCAN+rVV10", "program": "our DFT code", "energy_above_hull_meV_per_atom": 2, "magnetic_order": "none"}, "notes_on_the_results": {"notes": ["VASP then ran DD-RSH-CAM on three of the defect's structures and on the perfect cell, with the atoms held. Those are the states that were stable in r²SCAN or might become so, and the hybrid hasn't tested any other charge. The valence-band top is the perfect cell's highest level, moved by r²SCAN's step from its k-point to the true top, and the gap of 6.2 eV is DD-RSH-CAM's by our DFT code. These values leave out spin–orbit coupling, which narrows the ground state's gap by 0.09 eV. DD-RSH-CAM's share of exact exchange falls from 100% at short range to 31% at long range, which is the inverse of the crystal's electronic permittivity, and is half way between at 0.4 Å.", "As the Fermi level rises through the gap, the defect's charge goes from +1 to −1. (+1/−1) lies 3.10 eV above the valence-band top and 3.05 eV below the conduction-band bottom. It takes more than one electron at once (negative U), and there the charge 0 lies 0.29 eV higher.", "Counting from the valence-band top, the study from r²SCAN+rVV10's energies, in HSE06's gap of 4.8 eV, has (+1/−1) at 2.15 eV. That puts (+1/−1) 2.67 eV below HSE06's conduction-band bottom.", "At a charge of −1, it has 7 Cl at 2.95 to 3.49 Å, 2 H at 3.08 to 3.57 Å and 1 O at 3.13 Å, where Sn had 7 Cl at 2.61 to 3.61 Å, 2 H at 3.24 to 3.60 Å and 1 O at 3.31 Å. At a charge of +1, it has 6 Cl at 2.49 to 2.68 Å, where Sn had 4 Cl at 2.61 to 3.16 Å, and lies 0.5 Å off the site, and one Cl atom has moved 1.1 Å towards the defect's site."]}, "run_times": {"this_property": ["Our DFT code, r²SCAN DFPT permittivity and Born charges with their ground state (48 atoms, 18 k-points, further k-points of its own for the field's response): 50 s on 16 vCPUs (AMD EPYC).", "Our DFT code, RPA@r²SCAN dielectric matrix at one q-point with its ground state (48 atoms, 1 k-point, 2,948 empty bands, 100 eV screening cutoff): 2.5 min on 16 vCPUs (AMD EPYC).", "Our DFT code, DD-RSH-CAM single point (48 atoms, 12 k-points): 2.0 min on 32 vCPUs (AMD EPYC).", "Our DFT code, DD-RSH-CAM's screened stand-in single point with band energies (48 atoms, 12 k-points, bands at 3 k-points): 4.0 min on 32 vCPUs (AMD EPYC).", "Our DFT code, r²SCAN single point, 2 runs (48 atoms): 11 s (18 k-points) and 36 s (75 k-points) on 16 vCPUs.", "Our DFT code, r²SCAN single point with band energies, 3 runs (48 atoms, 18 k-points): from 26 s (bands at 45 k-points) to 37 s (bands at 75 k-points) on 16 vCPUs (AMD EPYC), summing to 93 s.", "Our DFT code, HSE06 single point with band energies (48 atoms, 12 k-points, bands at 4 k-points): 3.1 min on 32 vCPUs (AMD EPYC).", "Our DFT code, r²SCAN single point with band energies (48 atoms, 36 k-points, bands at 4 k-points): 13 s on 16 vCPUs (AMD EPYC).", "Our DFT code, r²SCAN DFPT Γ-point phonons, permittivity and Born charges with their ground state (48 atoms, 18 k-points, further k-points of its own for the field's response): 2.3 min on 16 vCPUs (AMD EPYC).", "pydefect, finite-size charge corrections, 11 runs: 2 to 3 s each on 4 vCPUs, summing to 26 s.", "Its runs, timed or not, include those on the perfect crystal, and the semilocal search for the defect's structures."]}}